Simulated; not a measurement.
{"formula": "SrCa5O6", "space_group": "C2/m", "property": "elastic stiffness", "method": {"name": "r²SCAN, from the stresses under strains of about 1% with the atoms relaxed, at 0 K", "program": "dft", "known_error": "In our tests of r²SCAN on semiconductors and insulators without moments, the bulk modulus was typically 6% from the measured one (167 crystals), and the shear modulus 4%, mostly too high (57)."}, "notes": ["The constants are the independent ones, in Voigt's notation, with x along a and y in the plane of a and b.", "The first three moduli are a polycrystal's, as Hill's means of Reuss's and Voigt's bounds, and they give the sound speeds and the Debye temperature. The hydrostatic bulk modulus is a single crystal's, in the limit of zero pressure. The minimum conductivity is Cahill's estimate of what vibrations alone would carry in the same solid fully disordered, at high temperature, and isn't the crystal's.", "An elastically stable crystal can still have unstable vibrations.", "The remaining notes are on the crystal's structure and ground state.", "The gap in r²SCAN is typically 20 to 30% too narrow, by our tests."], "values": {"bulk_modulus_GPa": 112, "shear_modulus_GPa": 76.3, "young_modulus_GPa": 186, "poisson_ratio": 0.22, "elastically_stable": true, "elastic_constants_GPa": {"C11": 213, "C12": 60.7, "C13": 62.8, "C22": 211, "C23": 62.5, "C33": 210, "C44": 78.2, "C55": 79.0, "C66": 75.4, "C15": -3.8, "C25": 3.2, "C35": -0.4, "C46": 3.3}, "density_g_per_cm3": 3.7, "hydrostatic_bulk_modulus_GPa": 112, "bulk_modulus_bounds_GPa": [112, 112], "shear_modulus_bounds_GPa": [76.2, 76.4], "universal_anisotropy_index": 0.01, "bulk_over_shear_modulus": 1.47, "young_moduli_along_x_y_z_GPa": [184, 184, 181], "linear_compressibilities_along_x_y_z_per_TPa": [2.97, 2.99, 2.98], "longitudinal_sound_speed_km_per_s": 7.59, "transverse_sound_speed_km_per_s": 4.54, "mean_sound_speed_km_per_s": 5.02, "debye_temperature_K": 615, "minimum_lattice_thermal_conductivity_W_per_m_K": 1.6}, "structure": {"cell": {"a": 5.954, "b": 10.314, "c": 5.949, "beta": 109.48}, "sites": [["Sr", "2a", 0, 0, 0], ["Ca", "2d", 0, 0.5, 0.5], ["Ca", "4g", 0, 0.3334, 0], ["Ca", "4h", 0, 0.1683, 0.5], ["O", "4i", 0.2582, 0, 0.7435], ["O", "8j", 0.2433, 0.3281, 0.7462]], "relaxed_in": "r²SCAN", "starting_structure": "a calculated one from the Alexandria database"}, "ground_state": {"method": "r²SCAN", "program": "dft", "energy_above_hull_meV_per_atom": 19, "magnetic_order": "none"}, "run_times": {"this_property": ["r²SCAN relaxation in a fixed cell for the elastic constants, 8 runs (12 atoms, 5×5×5 k-mesh): from 5 s (2 steps) to 11 s (3 steps) on 16 vCPUs, summing to 61 s."]}}